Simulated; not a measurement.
{"formula": "Zr2SnC", "space_group": "P6_3/mmc", "property": "the elastic constants, and the bulk, shear and Young's moduli", "method": {"name": "small strains, starting from the crystal as relaxed in vdW-DF3-opt2", "program": "VASP 6.6.1", "run_in": "vdW-DF3-opt2", "as_run": ["VASP strained the relaxed crystal, in vdW-DF3-opt2."], "in_general": "The cell is strained slightly along each independent direction, its atoms are relaxed, and the elastic constants are read from the stresses, in the ground state's own method and magnetic order. The moduli are Hill's means for a dense polycrystal at 0 K. They say how a perfect crystal gives at first, and nothing of when it yields or breaks. Our DFT code, VASP or ABINIT gives the forces and stresses, and our own scripts fit the constants to them. Outside our DFT code they also relax the atoms, and they correct VASP's stress for its cutoff."}, "notes": ["VASP strained the relaxed crystal, in vdW-DF3-opt2."], "structure": {"cell": {"a": 3.364, "c": 14.569}, "sites": [["Zr", "4f", "1/3", "2/3", 0.5855], ["Sn", "2c", "1/3", "2/3", 0.25], ["C", "2a", 0, 0, 0]], "relaxed_in": "vdW-DF3-opt2", "starting_structure": "a calculated one from the Materials Project"}, "values": {"bulk_modulus_in_GPa": 136, "shear_modulus_in_GPa": 85, "Young's_modulus_in_GPa": 211}, "notes_on_the_results": {"notes": ["Elastic constants in GPa (atoms relaxed under strains of about 2%, x along a and y in the plane of a and b): C₁₁ = 235, C₁₂ = 68.4, C₁₃ = 94.4, C₃₃ = 243, C₄₄ = 96.1.", "A polycrystal, by Hill's mean: bulk modulus 136 GPa, shear modulus 84.8 GPa, Young's modulus 211 GPa, Poisson's ratio 0.24."]}, "run_times": {"this_calculation": ["The learned potential PET-OMat, finite-difference Hessian to precondition DFT's relaxation, 4 runs (8 atoms): 9 to 10 s each on 4 vCPUs (AMD EPYC), summing to 37 s.", "VASP, vdW-DF3-opt2 relaxation in a fixed cell for the elastic constants, 4 runs (8 atoms, 2,000 k-points, 3 steps): 7.4 to 44 min each on 16 vCPUs (AMD EPYC), summing to 1.7 h.", "Together these used 27 vCPU-hours."]}}